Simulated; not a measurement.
{"material": "amorphous Si₆₀Al₂₇B₁₃ oxide", "family": "silicate glasses and oxynitrides", "design": {"base": "Si", "second": "B", "second_percent": 13, "third": "Al", "third_percent": 27, "fourth": null, "fourth_percent": 0, "nitrogen": 0}, "nominal_atomic_percent": {"Al": 9.64, "B": 4.64, "O": 64.29, "Si": 21.43}, "method": "One cell of this glass, which learned potentials quenched from the melt and DFT then relaxed. One cell's values scatter about the glass's. Springs kept the hot anions from pairing. So fast a quench leaves more disorder than a real glass has, and the composition may really crystallise or unmix. VASP then calculated the cells in r²SCAN+rVV10 at one k-point, without spin. A learned potential proposes how the ions follow a strain or a field, and directions in which it slides are pinned. That can leave one cell's modulus a fifth too high. The moduli are Voigt's averages, an upper bound. Neighbours are counted within 1.32 times the cation's usual distance to its three nearest anions, and their means are over the cations. The mean bond length averages each kind of bond's median. The formation energy is from the elements' crystals and molecules, with no correction. The electrons' responses are plain r²SCAN's. The spectrum is of independent electrons on a finer mesh, with the empty bands raised by HSE06's shift. Tauc's line is fitted where α is 30,000 to 200,000 per cm, and no gap is given where it ends well below the cells' lowest transitions. The index is at 633 nm, from ε∞ in a finite field, with that spectrum's dispersion.", "check_against_measurements": {"summary": "Against measurements on dense films and bulk glasses of oxides and oxynitrides, this method's mean error, and its root-mean-square error in a change, were: density 1% low and 5% (45 cases); Young's modulus 18% low and 21% (29 cases); index 1% high and 3% (34 cases); dielectric constant κ 3% low and 37% (76 cases); Tauc gap 13% low and 23% (31 cases, and 1 with no value). Over amorphous materials of all sorts, they were 1% high and 2% for 50 bond lengths, and 1% high and 13% for 53 coordination numbers. No formation energy or thermal conductivity was compared.", "properties": {"density": {"bar": "met", "least_change_taken_as_resolved": "12%"}, "Young's modulus": {"bar": "missed, with an error in a change of 21% (23% among films), against a bar of 11% and 64% for predicting no change", "least_change_taken_as_resolved": "26%"}, "refractive index": {"bar": "missed, with an error in a change of 4.1% among films, against a bar of 3.5% and 19% for predicting no change", "least_change_taken_as_resolved": "7%"}, "dielectric constant κ": {"bar": "missed, with an error in a change of 37% (45% among films), against a bar of 15% and 90% for predicting no change", "least_change_taken_as_resolved": "57%"}, "Tauc gap": {"bar": "missed, with an error in a change of 23%, against a bar of 9% and 39% for predicting no change", "least_change_taken_as_resolved": "26%"}, "mean bond length": {"bar": "missed, with an error in a change of 2.7% among films, against a bar of 2% and 22% for predicting no change", "least_change_taken_as_resolved": "4%"}, "mean coordination number": {"bar": "missed, with an error in a change of 13% (15% among films), against a bar of 10% and 69% for predicting no change", "least_change_taken_as_resolved": "17%"}}}, "atoms_in_the_cell": {"Al": 10, "B": 4, "O": 63, "Si": 21}, "density_g_per_cm3": 2.336, "youngs_modulus_gpa": 79.387, "mean_coordination": 4.0, "mean_bond_length_angstrom": 1.656, "formation_energy_ev_per_atom": -2.97, "bulk_modulus_gpa": 52.879, "shear_modulus_gpa": 31.76, "failures": [], "structure_from_the_learned_potential": {"cubic_cell_side_angstrom": 11.093, "positions_angstrom": {"Al": [[9.671, 6.264, 5.458], [7.743, 8.752, 4.791], [2.884, 5.899, 6.844], [2.569, 10.624, 9.076], [4.237, 3.686, 5.526], [3.558, 8.02, 3.896], [9.435, 3.65, 6.052], [3.028, 8.296, 0.395], [1.881, 9.462, 2.426], [2.885, 2.465, 7.951]], "B": [[3.603, 5.625, 10.696], [5.269, 5.94, 4.763], [9.291, 10.947, 1.439], [9.441, 0.343, 5.463]], "O": [[1.916, 0.221, 10.54], [8.446, 2.674, 0.573], [1.711, 8.228, 3.62], [1.331, 10.39, 7.92], [4.95, 2.984, 4.137], [0.605, 8.93, 5.846], [2.273, 5.221, 10.611], [8.678, 0.549, 2.443], [8.963, 0.167, 0.153], [8.08, 6.107, 2.557], [7.657, 3.561, 2.903], [6.476, 5.319, 4.561], [1.932, 2.138, 1.307], [8.134, 3.054, 7.013], [10.873, 1.896, 10.887], [3.876, 9.479, 4.765], [1.49, 11.066, 2.704], [6.884, 6.098, 9.681], [6.636, 4.491, 0.635], [9.694, 7.621, 1.272], [8.547, 10.465, 4.868], [9.973, 9.318, 7.765], [10.263, 10.037, 1.688], [0.196, 4.538, 9.098], [3.876, 1.051, 2.777], [5.575, 8.328, 9.575], [4.57, 4.774, 10.225], [3.492, 8.847, 2.012], [3.755, 6.816, 8.163], [3.168, 9.031, 9.776], [9.852, 5.246, 6.949], [11.013, 3.215, 5.612], [2.513, 4.117, 5.544], [10.501, 0.157, 6.217], [1.217, 8.614, 0.944], [7.143, 7.761, 0.633], [10.519, 9.064, 10.266], [6.296, 9.041, 5.676], [0.097, 6.54, 4.751], [6.481, 1.258, 8.127], [8.631, 7.557, 5.566], [4.817, 6.836, 3.886], [4.503, 2.669, 7.003], [8.116, 8.426, 9.37], [3.845, 6.806, 0.17], [6.426, 0.83, 3.812], [1.975, 2.662, 9.728], [1.78, 2.216, 3.992], [8.954, 4.783, 4.707], [10.183, 6.895, 8.908], [1.867, 1.895, 6.698], [4.286, 9.316, 7.469], [3.751, 0.87, 8.486], [2.726, 4.275, 8.118], [7.812, 8.669, 3.029], [5.936, 2.177, 1.673], [8.961, 1.539, 4.907], [8.792, 1.853, 9.211], [6.709, 3.551, 9.249], [4.592, 5.397, 5.876], [2.66, 7.116, 5.487], [5.05, 0.239, 6.162], [1.182, 6.269, 7.383]], "Si": [[6.192, 4.745, 10.195], [5.26, 1.791, 3.119], [6.927, 7.652, 10.123], [4.234, 8.226, 8.674], [1.753, 4.295, 9.42], [10.936, 5.76, 8.059], [7.173, 3.191, 1.405], [1.447, 2.851, 5.46], [7.995, 0.652, 3.87], [0.137, 9.962, 6.977], [9.28, 1.672, 10.724], [1.38, 1.657, 10.96], [2.272, 1.363, 2.728], [5.04, 1.168, 7.44], [9.68, 8.412, 9.046], [10.68, 8.776, 0.729], [1.179, 7.643, 5.068], [8.155, 7.584, 1.902], [7.736, 4.991, 3.646], [4.887, 9.715, 5.964], [7.55, 2.479, 8.37]]}}, "structure_relaxed_by_dft": {"cubic_cell_side_angstrom": 11.075, "positions_angstrom": {"Al": [[9.649, 6.241, 5.452], [7.743, 8.747, 4.788], [2.878, 5.882, 6.831], [2.568, 10.604, 9.071], [4.239, 3.68, 5.529], [3.552, 8.014, 3.875], [9.407, 3.627, 6.027], [3.028, 8.285, 0.394], [1.872, 9.448, 2.418], [2.878, 2.459, 7.952]], "B": [[3.6, 5.617, 10.674], [5.259, 5.933, 4.759], [9.284, 10.926, 1.441], [9.437, 0.362, 5.459]], "O": [[1.916, 0.215, 10.534], [8.429, 2.665, 0.571], [1.701, 8.22, 3.611], [1.337, 10.373, 7.912], [4.944, 2.982, 4.136], [0.606, 8.918, 5.836], [2.265, 5.215, 10.59], [8.687, 0.551, 2.45], [8.942, 0.157, 0.152], [8.07, 6.093, 2.552], [7.636, 3.545, 2.9], [6.468, 5.31, 4.559], [1.947, 2.152, 1.306], [8.107, 3.036, 6.989], [10.856, 1.888, 10.887], [3.857, 9.47, 4.753], [1.479, 11.054, 2.684], [6.88, 6.092, 9.662], [6.617, 4.489, 0.637], [9.674, 7.599, 1.253], [8.54, 10.461, 4.874], [9.952, 9.321, 7.744], [10.256, 10.009, 1.683], [0.181, 4.522, 9.084], [3.866, 1.04, 2.788], [5.562, 8.319, 9.555], [4.562, 4.764, 10.192], [3.488, 8.836, 2.012], [3.731, 6.802, 8.155], [3.162, 9.015, 9.763], [9.826, 5.221, 6.934], [10.994, 3.201, 5.617], [2.513, 4.113, 5.54], [10.502, 0.176, 6.204], [1.225, 8.585, 0.936], [7.119, 7.757, 0.637], [10.515, 9.054, 10.238], [6.289, 9.04, 5.652], [0.086, 6.526, 4.735], [6.474, 1.239, 8.125], [8.619, 7.543, 5.56], [4.809, 6.831, 3.88], [4.5, 2.669, 7.005], [8.1, 8.43, 9.358], [3.843, 6.8, 0.167], [6.419, 0.825, 3.811], [1.97, 2.654, 9.709], [1.77, 2.219, 3.983], [8.94, 4.766, 4.695], [10.154, 6.89, 8.882], [1.877, 1.882, 6.685], [4.282, 9.301, 7.45], [3.743, 0.863, 8.484], [2.714, 4.269, 8.099], [7.823, 8.661, 3.028], [5.919, 2.164, 1.665], [8.95, 1.563, 4.902], [8.792, 1.846, 9.189], [6.705, 3.537, 9.239], [4.585, 5.392, 5.878], [2.653, 7.096, 5.474], [5.032, 0.25, 6.146], [1.172, 6.25, 7.368]], "Si": [[6.185, 4.738, 10.173], [5.252, 1.785, 3.119], [6.914, 7.647, 10.106], [4.221, 8.213, 8.657], [1.741, 4.288, 9.402], [10.904, 5.744, 8.044], [7.154, 3.183, 1.397], [1.448, 2.844, 5.455], [7.99, 0.661, 3.867], [0.144, 9.956, 6.962], [9.265, 1.662, 10.706], [1.382, 1.655, 10.949], [2.268, 1.365, 2.723], [5.03, 1.163, 7.437], [9.661, 8.412, 9.024], [10.67, 8.751, 0.719], [1.173, 7.627, 5.055], [8.141, 7.571, 1.896], [7.722, 4.977, 3.638], [4.876, 9.708, 5.945], [7.539, 2.465, 8.357]]}}, "run_times": ["melt and quench on the learned potential PET-MAD-S 1.6, 6 runs (98 atoms): 4,303 to 10,274 s each on 4 vCPUs (AMD EPYC, Intel Xeon).", "r²SCAN+rVV10 relaxation in VASP, 6 runs (98 atoms): 198 to 722 s each on 16 vCPUs (AMD EPYC, Intel Xeon).", "r²SCAN response to a field in VASP, 3 runs (98 atoms): 831 to 1,551 s each on 16 vCPUs (AMD EPYC, Intel Xeon).", "r²SCAN+rVV10 force constants in VASP, 3 runs (98 atoms): 342 to 700 s each on 16 vCPUs (AMD EPYC, Intel Xeon).", "r²SCAN+rVV10 elastic constants in VASP, 5 runs (98 atoms): 583 to 1,071 s each on 16 vCPUs (AMD EPYC, Intel Xeon).", "HSE06 levels in VASP, 3 runs (98 atoms): 135 to 148 s each on 16 vCPUs (AMD EPYC).", "r²SCAN optical spectrum in VASP, 3 runs (98 atoms): 440 to 607 s each on 16 vCPUs (AMD EPYC, Intel Xeon).", "r²SCAN response to a field in VASP (again, by damped steps, as the Born charges had missed their sum rule) (98 atoms): 1,138 s on 16 vCPUs (Intel Xeon)."]}